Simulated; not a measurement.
{"formula": "Ba2Ti4O9F2", "space_group": "C2/m", "property": "point defect", "of": {"defect": "Cr on Ti's site", "site": ["Ti", "4i", 0.1665, 0, 0.2333]}, "method": {"name": "HSE06 supercell at one k-point, with the atoms held where r²SCAN left them after a search in PBEsol, and corrected for its size", "program": "VASP 6.6.1, with our DFT code for the band gap and the permittivities, and pydefect 0.10.1 for the correction", "known_error": "Twelve levels of V to Ni in five semiconductors, none an oxide or halide, lay 0.2 eV too near the valence band on average and up to 0.75."}, "notes": ["Where Cr has a partly filled d or f shell, its levels are less sure, since its structures and spins come from semilocal functionals, and a hybrid too can misplace such a shell.", "Only the nearest neighbours are listed, so longer bonds may be left out.", "In such a compound of Ti, HSE06's gap may be too wide as well as too narrow, and the levels' depths err with it.", "The remaining notes are on the crystal's structure and ground state.", "The gap in r²SCAN is typically 20 to 30% too narrow, by our tests."], "caution": "Some of these results are doubtful; see the notes after them.", "structure": {"cell": {"a": 14.779, "b": 3.906, "c": 10.372, "beta": 133.64}, "sites": [["Ba", "4i", 0.4267, 0, 0.1461], ["Ti", "4i", 0.1182, 0, 0.5467], ["Ti", "4i", 0.1665, 0, 0.2333], ["O", "2a", 0, 0, 0], ["O", "4i", 0.0618, 0, 0.6602], ["O", "4i", 0.1194, 0, 0.35], ["O", "4i", 0.3045, 0, 0.7565], ["O", "4i", 0.3536, 0, 0.4359], ["F", "4i", 0.2154, 0, 0.0759]], "relaxed_in": "r²SCAN", "starting_structure": "a guess, made by putting other elements into another crystal's structure, and relaxing or resizing it with learned potentials"}, "values": {"host_band_gap_eV": 4.11, "stable_charges": [2, 1, 0, -1], "transition_levels": [{"charges": "+2/+1", "above_valence_band_eV": 0.8, "below_conduction_band_eV": 3.31}, {"charges": "+1/0", "above_valence_band_eV": 1.58, "below_conduction_band_eV": 2.54}, {"charges": "0/-1", "above_valence_band_eV": 1.96, "below_conduction_band_eV": 2.15}]}, "ground_state": {"method": "r²SCAN", "program": "our DFT code", "energy_above_hull_meV_per_atom": 2, "magnetic_order": "none"}, "notes_on_the_results": {"notes": ["Charges from +2 to −4 were calculated, in a supercell of 85 atoms whose images lie 10.4 Å apart. There, at one mean-value k-point, away from Γ, VASP relaxed 39 defect structures with PBEsol, and then, with r²SCAN, the best at each charge that the defect held. A relaxation stops, often at its first step in the second functional, once it is predicted to gain under 4 meV more in the first or 8 meV in the second, and that gain is counted. One that runs out of steps may have up to 50 meV left. The size correction (after Kumagai and Oba) uses a static permittivity of 23 to 61 by axis. Of two sites it is on the one that is lowest at a charge of +2, by 0.24 eV in PBEsol. Its other charges were started only there, and on another site its levels may differ.", "VASP then ran HSE06 on six of the defect's structures and on the perfect cell, with the atoms held. Those are the states that were stable in r²SCAN or might become so, with any other spin that lay lowest in PBEsol but that neither of the two could hold, and the hybrid hasn't tested any other charge. The valence-band top is the perfect cell's highest level, moved by r²SCAN's step from its k-point to the true top, and the gap of 4.1 eV is HSE06's by our DFT code.", "As the Fermi level rises through the gap, the defect's charge goes from +2 to +1, then 0, then −1. (+2/+1) lies 0.80 eV above the valence-band top and 3.31 eV below the conduction-band bottom. (+1/0) lies 1.58 eV above the valence-band top and 2.54 eV below the conduction-band bottom. (0/−1) lies 1.96 eV above the valence-band top and 2.15 eV below the conduction-band bottom.", "Counting from the valence-band top, the study from r²SCAN's energies, in the same gap, has (+2/+1) at 1.32 eV; (+1/0) at 1.97 eV; (0/−1) at 2.29 eV.", "At a charge of +2, it has 5 O at 1.62 to 1.92 Å, where Ti had 5 O at 1.76 to 2.01 Å. At a charge of +1, with one unpaired electron and 82% of the atoms' spin on one Cr, it has 5 O at 1.62 to 1.92 Å, where Ti had 5 O at 1.76 to 2.01 Å. At a charge of 0, with two unpaired electrons and 92% of the atoms' spin on one Cr, it has 5 O at 1.72 to 1.98 Å, where Ti had 5 O at 1.76 to 2.01 Å. At a charge of −1, with three unpaired electrons and 97% of the atoms' spin on one Cr, it has 5 O at 1.90 to 1.99 Å and 1 F at 2.03 Å, where Ti had 5 O at 1.76 to 2.01 Å and 1 F at 2.19 Å.", "In HSE06 some of the charge is in a band at a charge of −2 and −4, so those are left out.", "At a charge of +1, HSE06 leaves a force of 1.2 eV/Å, net of any in the perfect cell, on an atom, so that state might gain up to some tenths of an eV by relaxing.", "These further numbers aren't settled. States at a charge of −2 and −4 aren't counted, since some of the charge is in a band. If they are counted, then by HSE06's own states, at +2, +1, 0, −1, −2 and −4, (−1/−2) lies 0.09 eV below the conduction-band bottom, and (−2/−4) lies 0.03 eV below the conduction-band bottom. The energy of so spread an electron depends on the cell. At its one k-point, the perfect crystal's lowest empty level lies 0.01 eV above the conduction-band bottom, and the electron gains up to 0.12 eV by exchange with itself."]}, "run_times": {"this_property": ["Our DFT code, r²SCAN single point (17 atoms, 48 k-points): 12 s on 4 vCPUs (Intel Xeon).", "Our DFT code, HSE06 single point with band energies (17 atoms, 60 k-points, bands at 6 k-points): 3.1 min on 16 vCPUs (Intel Xeon).", "Our DFT code, r²SCAN single point with band energies (17 atoms, 81 k-points, bands at 4 k-points): 19 s on 4 vCPUs (AMD EPYC).", "Our DFT code, r²SCAN DFPT Γ-point phonons, permittivity and Born charges with their ground state (17 atoms, 48 k-points, further k-points of its own for the field's response): 38 s on 16 vCPUs (Intel Xeon).", "pydefect, finite-size charge corrections, 44 runs: 2 to 3 s each on 4 vCPUs (AMD EPYC), summing to 1.7 min.", "Its runs, timed or not, include those on the perfect crystal, and the semilocal search for the defect's structures."]}}